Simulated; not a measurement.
{"material": "PtS₂ on PtSSe", "family": "stacked monolayers of transition-metal dichalcogenides", "design": {"first": "PtSSe", "second": "PtS2"}, "what": "The band offsets of one monolayer on another. The barrier for an electron is the second sheet's conduction edge less the first's, and for a hole the first's valence edge less the second's. Where a sheet's two faces are of different elements, the one named last faces the other sheet. A polar sheet's free structure may be given either way up. No sheet's stability was tested. Structures are Cartesian, in Å.", "method": "Each free sheet is relaxed in r²SCAN+rVV10 within its structure type, after a rough relaxation in PBEsol. Its band edges against the vacuum are HSE06's, with r²SCAN's shift by spin–orbit coupling. A slightly strained common cell, relaxed in r²SCAN+rVV10, adds the dipole that joining makes. It stands for a twisted or incommensurate stack, on which the spacing and binding depend. The sheets' mixing of states and screening of each other are left out, as are excitons, and an alloy is one ordered cell. All is in VASP, without spin polarisation.", "check_against_measurements": {"summary": "Five measured barriers for electrons, all between dichalcogenides of Mo, W or Pt, were missed by 0.07 eV on average, and the difference between two that share a sheet by 0.13 eV, against 0.29 for predicting no change. Three are differences of excitons' energies that neglect their binding, so are probably too small (Baranowski 2017, Catanzaro 2023, Zhao 2024), one is converted from a valence offset (Li 2021, with Goryca 2019's gaps), and the only one from tunnelling spectra was missed by 0.26 eV (Zhang 2025). No polar sheet, no sheet of Zr, Hf or Pd, and no gap or binding energy was checked.", "properties": {"barrier for electrons": {"bar": "missed, with only five measured junctions and four independent changes, where it asks for six of each (their error in a change was 0.13 eV, against 0.29 for predicting none)", "least_change_taken_as_resolved": "0.3 eV"}}, "failed": {"barrier for holes": "an error in a change of 1.12 eV, against a bar of 0.35 and 1.07 for predicting no change, mostly through three doubtful measurements among nine"}}, "caution": "Some of these results are doubtful; see the notes after them.", "first": {"name": "PtSSe", "formula": "PtSeS", "structure_type": "octahedra, like CdI₂", "edges_against_the_facing_vacuum_eV": {"r2SCAN": {"valence": -5.9, "conduction": -4.115}, "HSE06": {"valence": -6.179, "conduction": -3.911}, "HSE06_with_spin_orbit_shift": {"valence": -6.042, "conduction": -3.931}}, "edges_in_this_cell's_zone": ["Γ", "0.45 Å⁻¹ from Γ"], "gap_eV": 2.111, "least_direct_gap_eV": 2.29, "vacuum_rise_from_far_to_facing_side_eV": -0.744, "before_relaxing": {"symbols": ["S", "Pt", "Se"], "cell": [[3.4463, 0.0, 0.0], [-1.72315, 2.984583, 0.0], [0.0, 0.0, 16.970596]], "positions": [[-0.0, 1.989722, 7.0], [0.0, 0.0, 8.359818], [1.72315, 0.994861, 9.970596]]}, "relaxed": {"symbols": ["S", "Pt", "Se"], "cell": [[3.606292, 0.0, 0.0], [-1.803146, 3.12314, 0.0], [0.0, 0.0, 16.576884]], "positions": [[-0.0, 2.082093, 7.0], [-0.0, 0.0, 8.224162], [1.803146, 1.041047, 9.576884]]}}, "second": {"name": "PtS2", "formula": "PtS2", "structure_type": "octahedra, like CdI₂", "edges_against_the_facing_vacuum_eV": {"r2SCAN": {"valence": -6.638, "conduction": -4.574}, "HSE06": {"valence": -7.033, "conduction": -4.344}, "HSE06_with_spin_orbit_shift": {"valence": -6.944, "conduction": -4.323}}, "edges_in_this_cell's_zone": ["0.49 Å⁻¹ from Γ", "0.46 Å⁻¹ from Γ"], "gap_eV": 2.621, "least_direct_gap_eV": 2.742, "vacuum_rise_from_far_to_facing_side_eV": -0.0, "before_relaxing": {"symbols": ["S", "Pt", "S"], "cell": [[3.4463, 0.0, 0.0], [-1.72315, 2.984583, 0.0], [0.0, 0.0, 16.719636]], "positions": [[-0.0, 1.989722, 7.0], [0.0, 0.0, 8.359818], [1.72315, 0.994861, 9.719636]]}, "relaxed": {"symbols": ["S", "Pt", "S"], "cell": [[3.526141, 0.0, 0.0], [-1.76307, 3.053728, 0.0], [0.0, 0.0, 16.491463]], "positions": [[-0.0, 2.035818, 7.0], [-0.0, 0.0, 8.245732], [1.76307, 1.017909, 9.491463]]}}, "alignment": "type II, with electrons in PtS₂ and holes in PtSSe, 1.82 eV apart", "barriers_from_first_into_second_eV": {"electron": -0.29, "hole": 0.799}, "stack": {"principal_strains": [[-0.0111, -0.0111], [0.0114, 0.0114]], "spacing_A": 3.39, "rigid_binding_meV_per_A2": 14.92, "rise_of_second_sheet_by_the_dipole_eV": 0.102, "before_relaxing": {"symbols": ["S", "Pt", "Se", "S", "Pt", "Se", "S", "Pt", "Se", "S", "Pt", "Se", "S", "Pt", "Se", "S", "Pt", "Se", "S", "Pt", "Se", "S", "Pt", "S", "S", "Pt", "S", "S", "Pt", "S", "S", "Pt", "S", "S", "Pt", "S", "S", "Pt", "S", "S", "Pt", "S"], "cell": [[9.435917, 0.0, 0.0], [-4.717958, 8.171745, 0.0], [0.0, 0.0, 22.407347]], "positions": [[4.043965, 0.778261, 7.0], [6.065947, 1.167392, 8.224162], [4.717958, 2.723915, 9.576884], [3.369971, 4.280438, 7.0], [5.391952, 4.669569, 8.224162], [4.043964, 6.226091, 9.576884], [0.673994, 1.945654, 7.0], [2.695976, 2.334784, 8.224162], [1.347988, 3.891307, 9.576884], [2.695977, 7.782614, 7.0], [0.0, 0.0, 8.224162], [8.087928, 1.556523, 9.576884], [0.0, 5.44783, 7.0], [2.021982, 5.836961, 8.224162], [0.673994, 7.393484, 9.576884], [6.739941, 3.113046, 7.0], [-0.673994, 3.502176, 8.224162], [-2.021982, 5.058699, 9.576884], [-3.36997, 6.615222, 7.0], [-1.347988, 7.004353, 8.224162], [2.021982, 0.389131, 9.576884], [2.331982, 5.2287, 15.407347], [1.657988, 7.174353, 14.161615], [0.310001, 5.617831, 12.915884], [5.027959, 2.893916, 15.407347], [4.353964, 4.839569, 14.161615], [3.005977, 3.283046, 12.915884], [7.723935, 0.559131, 15.407347], [7.049941, 2.504784, 14.161615], [5.701953, 0.948262, 12.915884], [-1.037988, 4.061308, 15.407347], [-1.711982, 6.006961, 14.161615], [6.375947, 4.450438, 12.915884], [1.657988, 1.726524, 15.407347], [0.983994, 3.672176, 14.161615], [-0.363994, 2.115654, 12.915884], [-0.363994, 7.563484, 15.407347], [3.67997, 1.337392, 14.161615], [-2.385976, 7.952615, 12.915884], [5.701953, 6.396092, 15.407347], [0.31, 0.17, 14.161615], [3.679971, 6.785223, 12.915884]]}, "relaxed": {"symbols": ["S", "Pt", "Se", "S", "Pt", "Se", "S", "Pt", "Se", "S", "Pt", "Se", "S", "Pt", "Se", "S", "Pt", "Se", "S", "Pt", "Se", "S", "Pt", "S", "S", "Pt", "S", "S", "Pt", "S", "S", "Pt", "S", "S", "Pt", "S", "S", "Pt", "S", "S", "Pt", "S"], "cell": [[9.435917, 0.0, 0.0], [-4.717958, 8.171745, 0.0], [0.0, 0.0, 22.461558]], "positions": [[4.042603, 0.777545, 7.0], [6.064209, 1.167037, 8.244103], [4.719978, 2.723019, 9.62613], [3.369831, 4.282828, 7.001128], [5.393119, 4.667681, 8.24362], [4.0475, 6.220028, 9.614209], [0.674751, 1.945699, 7.001524], [2.696531, 2.337011, 8.244111], [1.347046, 3.890018, 9.625705], [2.694324, 7.782014, 7.000977], [-0.00046, 0.000221, 8.240922], [8.081165, 1.554018, 9.620175], [-0.000478, 5.44742, 7.001949], [2.020537, 5.835417, 8.245223], [0.674528, 7.395157, 9.624907], [6.7424, 3.111931, 7.000237], [-0.674006, 3.503329, 8.24554], [-2.018606, 5.061261, 9.621587], [-3.369737, 6.61463, 7.001219], [-1.346113, 7.003925, 8.244434], [2.020433, 0.394736, 9.614349], [2.332228, 5.229743, 15.461558], [1.657198, 7.175079, 14.233957], [0.308821, 5.61572, 13.007188], [5.027512, 2.894468, 15.459134], [4.354026, 4.837337, 14.233689], [3.004079, 3.283807, 13.006082], [7.724727, 0.558617, 15.459569], [7.049077, 2.50522, 14.232946], [5.703867, 0.948659, 13.005019], [-1.037438, 4.059122, 15.460703], [-1.711613, 6.00599, 14.234919], [6.372245, 4.448778, 13.009957], [1.65898, 1.727807, 15.460709], [0.984286, 3.672581, 14.23465], [-0.358737, 2.120624, 13.010896], [-0.36545, 7.565121, 15.459684], [3.680805, 1.338715, 14.232619], [-2.382865, 7.945643, 13.016984], [5.701343, 6.396611, 15.459278], [0.310701, 0.170464, 14.23368], [3.675828, 6.789877, 13.018347]]}}, "notes_on_the_results": {"warnings": ["One barrier is too near zero for this method to settle the type of alignment."]}, "run_times": ["r²SCAN+rVV10 relaxation of a free sheet in VASP, on 9×9 k-points, 2 runs (3 atoms): 196 to 334 s each on 16 vCPUs (Intel Xeon).", "r²SCAN and HSE06 bands of a free sheet in VASP, on 18×18 k-points, 2 runs (3 atoms): 274 to 285 s each on 16 vCPUs (AMD EPYC).", "r²SCAN bands of a free sheet with spin–orbit coupling in VASP, on 36×36 k-points, 2 runs (3 atoms): 313 to 374 s each on 16 vCPUs (AMD EPYC, Intel Xeon).", "r²SCAN+rVV10 search for the stack's spacing in VASP, on 3×3 k-points (42 atoms): 1,277 s on 16 vCPUs (Intel Xeon).", "r²SCAN+rVV10 relaxation of the stack in VASP, on 3×3 k-points (42 atoms): 1,146 s on 16 vCPUs (AMD EPYC).", "r²SCAN+rVV10 energy and dipole of the stack in VASP, on 3×3 k-points (42 atoms): 580 s on 16 vCPUs (Intel Xeon).", "r²SCAN+rVV10 energy and dipole of the stack's lower sheet in VASP, on 3×3 k-points (21 atoms): 244 s on 16 vCPUs (AMD EPYC).", "r²SCAN+rVV10 energy and dipole of the stack's upper sheet in VASP, on 3×3 k-points (21 atoms): 351 s on 16 vCPUs (Intel Xeon)."]}